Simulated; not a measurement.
{"formula": "Sr12Ag6In", "space_group": "Im-3", "property": "plasma frequency and Fermi velocity", "method": {"name": "r²SCAN", "program": "The DFT code and BoltzTraP2 26.3.1", "known_error": "In our tests on 28 metals, its plasma frequencies missed the measured ones by 13% in the median and were mostly too high, most of all in the magnets Fe and FeSn, at 1.7 and 2.6 times the measured."}, "notes": ["BoltzTraP2 interpolated the bands from 340 irreducible k-points. The sums over the Fermi surface are at 300 K, without spin–orbit coupling. The plasma frequency is Drude's, unscreened. All electrons are taken to have one mean free path λ, which isn't calculated. Correlations that make electrons heavier are left out."], "structure": {"cell": {"a": 11.244}, "sites": [["Sr", "24g", 0, 0.1811, 0.2955], ["Ag", "12e", 0.1232, 0, 0.5], ["In", "2a", 0, 0, 0]], "relaxed_in": "r²SCAN", "starting_structure": "a calculated one from the Alexandria database"}, "values": {"plasma_frequency_eV": 1.8, "rms_fermi_velocity_1e5_m_per_s": 2.43, "resistivity_times_mean_free_path_1e-16_ohm_m2": 39.7}, "ground_state": {"method": "r²SCAN", "program": "dft", "energy_above_hull_meV_per_atom": 39, "magnetic_order": "none"}, "notes_on_the_results": {"notes": ["On their own k-mesh, these sums have 0.79 states per eV and atom at the Fermi level."]}, "run_times": {"this_property": ["r²SCAN single point with band energies, 9 runs (19 atoms, 4×4×4 k-mesh): from 11 s (bands at 11 k-points) to 3.0 min (bands at 320 k-points) on 16 vCPUs, summing to 13 min.", "BoltzTraP2, band interpolation and Boltzmann transport, 5 runs (19 atoms): from 2 s (11 bands, 11 irreducible k-points) to 4 s (12 bands, 340 irreducible k-points) on 4 vCPUs (AMD EPYC), summing to 14 s.", "Together these used 3.4 vCPU-hours."]}}